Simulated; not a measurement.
{"formula": "IrAsS", "space_group": "P2_13", "property": "orbital make-up of the electronic states", "method": {"name": "r²SCAN, with Löwdin's projections of the states", "program": "our DFT code", "known_error": "In our tests on 61 crystals, our DFT code and VASP agreed within 0.05 eV on a centre and 1 point on a share nine times in ten, but another choice of orbitals often changes a share by 10 to 60% of itself, and typically moves a centre by 0.1 eV, or by 0.3 for an early metal's d and 0.7 for a metal's p."}, "notes": ["Our DFT code projects the states on free atoms' orbitals, made orthogonal by Löwdin's method, and our own script averages over energy, so counts and shares are approximate.", "A shell's centre is the mean energy of the middle 80% of its filled states, over all its element's atoms, and its marks are the means around their 10% and 90% points. Its count includes its share of the bonds, so a formally empty shell has one too.", "Energies are from the valence-band top, and states are counted down to −12 eV, or −17 for As 4s, As 4p and S 3p. A shell may have gaps between its marks, so its centre is a mean and needn't be a level. Weight in a distant band can pull a mark far out, and the centre too.", "The shares of the highest filled and the lowest empty state are means over any states that are degenerate with them. Those within 0.3 eV can differ, since a flatter band nearby can outweigh that state.", "The rest of the states lies in shells that aren't named, such as most elements' outer s, or in no orbital, as between the atoms. Most metals' empty p shells aren't projected on, so their neighbours' counts and shares take in part of that weight.", "These states are calculated without spin–orbit coupling, which would split Ir 5d.", "The remaining notes are on the crystal's structure and ground state.", "The gap in r²SCAN is typically 20 to 30% too narrow, by our tests."], "structure": {"cell": {"a": 5.811}, "sites": [["Ir", "4a", 0.2531, 0.2531, 0.2531], ["As", "4a", 0.6331, 0.6331, 0.6331], ["S", "4a", 0.8628, 0.8628, 0.8628]], "relaxed_in": "r²SCAN", "starting_structure": "a calculated one from the Materials Project"}, "values": {"filled_shells": {"Ir 5d": {"electrons_per_atom": 7.9, "centre_eV": -2.44, "lower_mark_eV": -5.6, "upper_mark_eV": -0.7}, "As 4s": {"electrons_per_atom": 1.6, "centre_eV": -10.69, "lower_mark_eV": -13.8, "upper_mark_eV": -5.8}, "As 4p": {"electrons_per_atom": 3.3, "centre_eV": -3.5, "lower_mark_eV": -7.8, "upper_mark_eV": -0.6}, "S 3p": {"electrons_per_atom": 4.4, "centre_eV": -4.26, "lower_mark_eV": -7.2, "upper_mark_eV": -0.8}}, "shares_within_0.3_eV_of_the_valence_band_top_percent": {"Ir 5d": 34, "S 3p": 30, "As 4p": 29, "the rest": 6}, "shares_within_0.3_eV_of_the_conduction_band_bottom_percent": {"Ir 5d": 38, "As 4p": 24, "S 3p": 18, "As 4s": 8, "the rest": 12}, "shares_of_the_highest_filled_state_percent": {"S 3p": 38, "As 4p": 35, "Ir 5d": 21, "the rest": 6}, "shares_of_the_lowest_empty_state_percent": {"As 4p": 56, "S 3p": 27, "As 4s": 3, "the rest": 14}}, "ground_state": {"method": "r²SCAN", "program": "our DFT code", "energy_above_hull_meV_per_atom": 6, "magnetic_order": "none"}, "notes_on_the_results": {"notes": ["The remaining notes are on the crystal's structure and ground state.", "The crystal lies 6 meV per atom above another structure of this formula, one built by analogy with a form of IrSbS, in space group Pca2_1."]}, "run_times": {"this_property": ["Our DFT code, r²SCAN single point with density of states (12 atoms, 5×5×5 k-mesh, 10×10×10 k-mesh for the density of states): 15 s on 16 vCPUs (AMD EPYC)."]}}